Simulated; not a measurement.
{"formula": "Mg2BN2Br", "space_group": "C2/c", "property": "lattice thermal conductivity", "of": {"temperature_K": 300}, "method": {"name": "the phonons' Boltzmann equation with three-phonon, four-phonon and isotope scattering, and wave-like tunnelling between branches, on forces from r²SCAN", "program": "The DFT code, phono3py 4.13 and FourPhonon 1.3, with our own scripts for the force constants", "known_error": "In our test of r²SCAN near 300 K on 44 crystals that are bonded in three dimensions, it lay typically 13% above single crystals' measured values and 50% above polycrystals', and one in ten was off by a factor of 2."}, "notes": ["The crystal is taken as perfectly ordered, and any mixing of its elements on one kind of site, as in a solid solution, would usually lower the conductivity, and greatly if their masses differ widely.", "The conductivity is a mean over directions, for the perfect lattice as it is at 0 K, whether or not that survives to this temperature.", "The force constants were fitted to the forces in 118 randomly displaced supercells, with Born charges found by perturbation theory with r²SCAN.", "The strongest bonds set the cubic forces' share, which says little of a loosely held atom.", "The carriers' medians are weighted by the heat that each mode carries, and that of the free path needn't be the product of the other two. These medians follow whichever modes still carry the heat, so more scattering can raise them.", "Branches are counted from the lowest at each wavevector.", "The phonons' mesh has 810 wavevectors, and a listed mode's share of the heat is that of all its equivalent wavevectors together. The modes nearest Γ also stand for the longer waves that the mesh misses, so their shares, and those of the lowest frequencies, depend on the mesh. The four-phonon rates are sampled at random, so the lifetime and share of a mode that is scattered mostly that way can be far off.", "Tunnelling between branches is in the conductivity, and is left out of the shares of the heat and of the medians.", "Wavevectors q are in the reciprocal axes of the conventional cell.", "The remaining notes are on the crystal's structure and ground state.", "The gap in r²SCAN is typically 20 to 30% too narrow, by our tests."], "structure": {"cell": {"a": 9.143, "b": 6.618, "c": 6.49, "beta": 109.36}, "sites": [["Mg", "8f", 0.2421, 0.1029, 0.1637], ["B", "4e", 0, 0.8869, 0.25], ["N", "8f", 0.1549, 0.1126, 0.822], ["Br", "4e", 0, 0.3693, 0.25]], "relaxed_in": "r²SCAN", "starting_structure": "a calculated one from the Materials Project"}, "values": {"conductivity_W_per_m_K": 4.4, "conductivity_by_axis_W_per_m_K": {"a": 4.6, "b": 4.5, "c": 4.1}, "isotopically_pure_conductivity_W_per_m_K": 4.5, "conductivity_in_100_nm_grains_W_per_m_K": 3.5, "conductivity_by_axis_within_one_100_nm_grain_W_per_m_K": {"a": 3.8, "b": 3.5, "c": 3.2}, "frequency_below_which_heat_is_carried_in_100_nm_grains_cm-1": {"50%": 114, "90%": 356}, "percent_of_heat_by_the_lowest_three_branches_in_100_nm_grains": 36, "lattice_thermal_diffusivity_mm2_per_s": 2.3, "isochoric_heat_capacity_MJ_per_m3_K": 1.95, "heat_carriers": {"median_free_path_nm": 8.4, "median_speed_km_per_s": 2.7, "median_lifetime_ps": 4.4, "percent_of_heat_capacity_that_carries_half_the_heat": 3.7}, "frequency_below_which_heat_is_carried_cm-1": {"50%": 85, "90%": 318}, "percent_of_heat_by_frequency_cm-1": {"0 to 50": 32, "50 to 100": 24, "100 to 150": 9, "150 to 200": 9, "200 to 250": 9, "250 to 300": 6, "300 to 350": 3, "350 to 400": 3, "400 to 450": 3, "over 450": 2}, "percent_of_heat_by_branch": {"1": 15, "2": 20, "3": 13, "4": 6, "5": 3, "6": 2, "7 to 36": 41}, "modes_that_carry_the_most_heat": [{"branch": 2, "at": "q = (0, 0, 1/9)", "equivalent_wavevectors": 2, "frequency_cm-1": 21, "speed_km_per_s": 3.4, "lifetime_ps": 140, "percent_of_heat": 3.5}, {"branch": 3, "at": "q = (0, 1/9, 0)", "equivalent_wavevectors": 2, "frequency_cm-1": 38, "speed_km_per_s": 6.5, "lifetime_ps": 30, "percent_of_heat": 2.7}, {"branch": 1, "at": "q = (0, 0, 1/9)", "equivalent_wavevectors": 2, "frequency_cm-1": 17, "speed_km_per_s": 4.3, "lifetime_ps": 54, "percent_of_heat": 2.3}, {"branch": 2, "at": "q = (1/5, 1/9, 0)", "equivalent_wavevectors": 4, "frequency_cm-1": 38, "speed_km_per_s": 4.2, "lifetime_ps": 28, "percent_of_heat": 2.2}, {"branch": 3, "at": "q = (0, 1/9, 1/9)", "equivalent_wavevectors": 4, "frequency_cm-1": 47, "speed_km_per_s": 4.6, "lifetime_ps": 17, "percent_of_heat": 1.4}, {"branch": 1, "at": "q = (0, 1/9, 1/9)", "equivalent_wavevectors": 4, "frequency_cm-1": 23, "speed_km_per_s": 3.0, "lifetime_ps": 37, "percent_of_heat": 1.3}, {"branch": 2, "at": "q = (0, 1/9, 0)", "equivalent_wavevectors": 2, "frequency_cm-1": 19, "speed_km_per_s": 3.1, "lifetime_ps": 63, "percent_of_heat": 1.3}, {"branch": 2, "at": "q = (1/5, 1/9, −1/9)", "equivalent_wavevectors": 4, "frequency_cm-1": 39, "speed_km_per_s": 3.6, "lifetime_ps": 22, "percent_of_heat": 1.2}], "heat_capacity_weighted_anharmonic_linewidth_percent_of_frequency": 1.9, "cubic_forces_at_classical_thermal_displacements_percent_of_harmonic": 15, "four_phonon_percent_of_heat_carrying_phonons_scattering": 18, "tunnelling_percent_of_conductivity": 6}, "ground_state": {"method": "r²SCAN", "program": "dft", "energy_above_hull_meV_per_atom": 6, "magnetic_order": "none"}, "notes_on_the_results": {"notes": ["The conductivity would be 25% higher without four-phonon scattering, and unchanged in the relaxation-time approximation.", "Our own correction for the longest sound waves, which phono3py's mesh samples poorly, gives 9% of the conductivity.", "The grains' walls are taken to scatter every phonon. The conductivity in grains includes 0.29 W/(m K) of tunnelling, which was calculated again with the walls' scattering added to the modes' widths. The values by axis within one grain include tunnelling.", "Tunnelling isn't calculated again for the mean values without four-phonon scattering and with one isotope of each element, but is held at 0.28 W/(m K).", "By the fitted force constants, the lowest optical mode at Γ is 65 cm⁻¹, moving the atoms mostly along c, with 52% of its kinetic energy on Br, 29% on Mg and 14% on N; and the lowest mode of the waves that double the cell, at q = (1/2, 1/2, 0), is 45 cm⁻¹, moving the atoms mostly along c, with 99% of its kinetic energy on Br. A mode can be low because its atoms are heavy, so these shares needn't show which atom is held most loosely.", "A separate calculation of its harmonic spectrum, by frozen waves, found no imaginary mode at its own wavevectors."]}, "run_times": {"this_property": ["Drawing of randomly displaced supercells: 1 s on 4 vCPUs (AMD EPYC).", "r²SCAN single point, 60 runs: from 6 s (60 atoms, 6 k-points) to 12 s (60 atoms, 2×2×2 k-mesh) on 16 vCPUs (AMD EPYC), summing to 8.3 min.", "r²SCAN single point, 62 runs: from 8 s (60 atoms, 2 k-points) to 18 s (48 atoms, 6 k-points) on 4 vCPUs (AMD EPYC), summing to 14 min.", "r²SCAN DFPT permittivity and Born charges with their ground state (12 atoms, 48 k-points, further k-points of its own for the field's response): 14 s on 16 vCPUs (AMD EPYC).", "phono3py and FourPhonon, phonon Boltzmann transport with three-phonon scattering and randomly sampled four-phonon processes, after a fit of force constants to given forces (12 atoms, 810 three-phonon q-points): 7.8 min on 16 vCPUs (AMD EPYC).", "Together these used 5.3 vCPU-hours."]}}